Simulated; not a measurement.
{"material": "IrSn", "structure_type": "space group P6_3/mmc", "space_group": "P6_3/mmc (194)", "method": "Plane-wave PAW DFT, on a perfect, fully ordered crystal. r²SCAN, PBEsol and RPBE each relaxed it at 0 K within its space group, and searched its primitive cell for a lower electronic or magnetic state. Each keeps its own lattice. The main method is r²SCAN, whose lattice and moments any further method takes, with no such search. Spin–orbit coupling is left out unless it's named. The linearised Boltzmann equation was solved with harmonic phonons and their couplings from density-functional perturbation theory. It leaves out thermal expansion, anharmonicity, defects, and scattering by other electrons or by spins. A mean resistivity is that of the mean conductivity. A mean free path is the Fermi surface's ρλ over the resistivity, unless it's weighted by the current.", "lab_check": "This method missed its lab check. At room temperature the main method differed from the measured phonon-limited resistivities of 10 compounds by a factor of 1.6 on average (7 too low). Studies of one compound can differ by 70%. It differed from 16 less certain values, most of which include defects' resistance, by a factor of 1.9 on average (15 too low).", "conventional_cell_by_method": {"r²SCAN": {"a_A": 3.9899, "c_A": 5.6338}, "PBEsol": {"a_A": 3.9813, "c_A": 5.5925}, "RPBE": {"a_A": 4.0596, "c_A": 5.6848}}, "primitive_cell_in_r²SCAN": {"vectors_A": [[3.9899, 0.0, 0.0], [-1.9949, 3.4553, 0.0], [0.0, 0.0, 5.6338]], "fractional_sites": [["Ir", 0.0, 0.0, 0.0], ["Ir", 0.0, 0.0, 0.5], ["Sn", 0.3333, 0.6667, 0.25], ["Sn", 0.6667, 0.3333, 0.75]]}, "by_method": {"r²SCAN": {"resistivity_uohm_cm": {"295 K": {"along a": 7.83, "along c": 17.2, "mean": 9.56}, "373 K": {"along a": 9.98, "along c": 21.9, "mean": 12.2}, "673 K": {"along a": 18.2, "along c": 39.9, "mean": 22.2}}, "at_295_K": {"mean_free_path_nm": {"along a": 12.7, "along c": 8.51}, "current_weighted_mean_free_path_nm": {"along a": 13.4, "along c": 10.6}}, "on_the_0_K_Fermi_surface": {"electron_phonon_coupling": 0.355, "transport_coupling": {"along a": 0.341, "along c": 0.421}, "log_mean_phonon_meV": 9.68, "squared_plasma_energy_eV2": {"along a": 48.6, "along c": 27.6}}}, "PBEsol": {"resistivity_uohm_cm": {"295 K": {"along a": 7.69, "along c": 16.9, "mean": 9.4}, "373 K": {"along a": 9.8, "along c": 21.5, "mean": 12.0}, "673 K": {"along a": 17.9, "along c": 39.3, "mean": 21.9}}, "at_295_K": {"mean_free_path_nm": {"along a": 12.8, "along c": 8.41}, "current_weighted_mean_free_path_nm": {"along a": 13.4, "along c": 10.5}}, "on_the_0_K_Fermi_surface": {"electron_phonon_coupling": 0.337, "transport_coupling": {"along a": 0.323, "along c": 0.399}, "log_mean_phonon_meV": 9.38, "squared_plasma_energy_eV2": {"along a": 46.8, "along c": 26.7}}}, "RPBE": {"resistivity_uohm_cm": {"295 K": {"along a": 8.59, "along c": 18.6, "mean": 10.5}, "373 K": {"along a": 10.9, "along c": 23.7, "mean": 13.3}, "673 K": {"along a": 20.1, "along c": 43.5, "mean": 24.5}}, "at_295_K": {"mean_free_path_nm": {"along a": 11.9, "along c": 7.87}, "current_weighted_mean_free_path_nm": {"along a": 12.3, "along c": 9.76}}, "on_the_0_K_Fermi_surface": {"electron_phonon_coupling": 0.338, "transport_coupling": {"along a": 0.325, "along c": 0.403}, "log_mean_phonon_meV": 9.5, "squared_plasma_energy_eV2": {"along a": 42.8, "along c": 24.6}}}, "r²SCAN with spin–orbit coupling": {"resistivity_uohm_cm": {"295 K": {"along a": 9.87, "along c": 22.1, "mean": 12.1}, "373 K": {"along a": 12.6, "along c": 28.1, "mean": 15.4}, "673 K": {"along a": 23.0, "along c": 51.6, "mean": 28.3}}, "at_295_K": {"mean_free_path_nm": {"along a": 10.2, "along c": 7.06}, "current_weighted_mean_free_path_nm": {"along a": 10.8, "along c": 8.67}}, "on_the_0_K_Fermi_surface": {"electron_phonon_coupling": 0.39, "transport_coupling": {"along a": 0.376, "along c": 0.444}, "log_mean_phonon_meV": 9.62, "squared_plasma_energy_eV2": {"along a": 43.2, "along c": 23.0}}}}, "mean_resistivity_at_295_K": {"range_across_methods_as_percent_of_their_mean": 26.0, "over_copper's_in_the_same_functional": {"r²SCAN": 5.77, "PBEsol": 5.8, "RPBE": 5.61, "r²SCAN with spin–orbit coupling": 7.3}}, "convergence_in_r²SCAN_at_295_K": {"meshes": {"electrons": [16, 16, 12], "phonons": [4, 4, 3], "scattering": [16, 16, 12]}, "compared_with": {"electrons": [24, 24, 15], "phonons": [6, 6, 5], "scattering": [24, 24, 18]}, "largest_change_of_the_resistivity_along_an_axis_percent": 0.0}, "run_times": ["r²SCAN relaxation of the crystal, with a search for lower electronic states, in the DFT code (4 atoms): 77 s on 32 vCPUs (Intel Xeon).", "PBEsol relaxation of the crystal, with a search for lower electronic states, in the DFT code (4 atoms): 33 s on 32 vCPUs (Intel Xeon).", "RPBE relaxation of the crystal, with a search for lower electronic states, in the DFT code (4 atoms): 22 s on 32 vCPUs (AMD EPYC).", "r²SCAN phonons and phonon-limited resistivity, in the DFT code, 3 runs (4 atoms): 1,111 to 2,054 s each on 32 vCPUs (AMD EPYC, AMD EPYC 9755, Intel Xeon).", "PBEsol phonons and phonon-limited resistivity, in the DFT code, 2 runs (4 atoms): 532 to 741 s each on 32 vCPUs (Intel Xeon).", "RPBE phonons and phonon-limited resistivity, in the DFT code, 2 runs (4 atoms): 489 to 638 s each on 32 vCPUs (AMD EPYC 9755, Intel Xeon).", "r²SCAN with spin–orbit coupling phonons and phonon-limited resistivity, in the DFT code, 2 runs (4 atoms): 2,599 to 3,794 s each on 32 vCPUs (AMD EPYC 9755, Intel Xeon)."]}